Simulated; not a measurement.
{"formula": "Tl2Cr2GeS6", "space_group": "C2/m", "property": "orbital make-up of the electronic states", "method": {"name": "r²SCAN, with Löwdin's projections of the states", "program": "our DFT code", "known_error": "In our tests on 61 crystals, our DFT code and VASP agreed within 0.05 eV on a centre and 1 point on a share nine times in ten, but another choice of orbitals often changes a share by 10 to 60% of itself, and typically moves a centre by 0.1 eV, or by 0.3 for an early metal's d and 0.7 for a metal's p."}, "notes": ["Our DFT code projects the states on free atoms' orbitals, made orthogonal by Löwdin's method, and our own script averages over energy, so counts and shares are approximate.", "A shell's centre is the mean energy of the middle 80% of its filled states, over all its element's atoms, and its marks are the means around their 10% and 90% points. Its count includes its share of the bonds, so a formally empty shell has one too.", "Energies are from the valence-band top, and states are counted down to −17 eV. A shell may have gaps between its marks, so its centre is a mean and needn't be a level. Weight in a distant band can pull a mark far out, and the centre too.", "The shares of the highest filled and the lowest empty state are means over any states that are degenerate with them. Those within 0.3 eV can differ, since a flatter band nearby can outweigh that state.", "The rest of the states lies in shells that aren't named, such as most elements' outer s, or in no orbital, as between the atoms. Most metals' empty p shells aren't projected on, so their neighbours' counts and shares take in part of that weight.", "These states are calculated without spin–orbit coupling, which would split Tl 6p.", "The remaining notes are on the crystal's structure and ground state.", "r²SCAN can choose the wrong magnetic order, or give one to a crystal that really has none."], "caution": "The crystal's structure or ground state is in some doubt; see the notes after the results.", "values": {"filled_shells": {"Tl 6s": {"electrons_per_atom": 1.8, "centre_eV": -4.88, "lower_mark_eV": -6.7, "upper_mark_eV": -1.5}, "Tl 6p": {"electrons_per_atom": 0.9, "centre_eV": null, "lower_mark_eV": null, "upper_mark_eV": -1.4}, "Cr 3d": {"electrons_per_atom": 4.7, "centre_eV": -2.18, "lower_mark_eV": -5.3, "upper_mark_eV": -0.8}, "Ge 4s": {"electrons_per_atom": 1.3, "centre_eV": -9.43, "lower_mark_eV": -14.5, "upper_mark_eV": -4.8}, "Ge 4p": {"electrons_per_atom": 2.2, "centre_eV": null, "lower_mark_eV": null, "upper_mark_eV": -2.3}, "S 3p": {"electrons_per_atom": 4.6, "centre_eV": -2.84, "lower_mark_eV": -5.5, "upper_mark_eV": -0.9}}, "shares_within_0.3_eV_of_the_valence_band_top_percent": {"S 3p": 77, "Tl 6s": 12, "Cr 3d": 7, "Tl 6p": 1, "Ge 4p": 1, "the rest": 2}, "shares_within_0.3_eV_of_the_conduction_band_bottom_percent": {"S 3p": 31, "Cr 3d": 26, "Ge 4s": 19, "Tl 6p": 16, "Ge 4p": 1, "the rest": 7}, "shares_of_the_highest_filled_state_percent": {"S 3p": 82, "Tl 6s": 15, "Cr 3d": 2, "the rest": 1}, "shares_of_the_lowest_empty_state_percent": {"S 3p": 35, "Cr 3d": 25, "Ge 4s": 21, "Tl 6p": 11, "Ge 4p": 1, "the rest": 6}}, "structure": {"cell": {"a": 6.094, "b": 10.608, "c": 7.811, "beta": 105.27}, "sites": [["Tl", "4g", 0, 0.1663, 0], ["Cr", "4h", 0, 0.3316, 0.5], ["Ge", "2c", 0, 0, 0.5], ["S", "4i", 0.2761, 0, 0.3284], ["S", "8j", 0.2256, 0.1655, 0.6741]], "relaxed_in": "r²SCAN", "starting_structure": "a calculated one from the Alexandria database"}, "ground_state": {"method": "r²SCAN", "program": "our DFT code", "energy_above_hull_meV_per_atom": 40, "magnetic_order": "antiferromagnetic"}, "notes_on_the_results": {"notes": ["Part of Tl 6p lies far down, among the s bands, which pull its lower mark down to −13.1 eV, and can pull its centre too, which comes out at −5.17 eV, so neither is given as a value.", "Part of Ge 4p lies far down, among the s bands, which pull its lower mark down to −13.2 eV, and can pull its centre too, which comes out at −6.78 eV, so neither is given as a value.", "The remaining notes are on the crystal's structure and ground state.", "In its magnetic order, a distortion strains the crystal by up to 0.3% and shifts atoms by up to 0.01 Å, which is averaged out in the structure that is given.", "Without a U, the gap in r²SCAN of a compound with moments on an open d shell can be several times too narrow."]}, "run_times": {"this_property": ["Our DFT code, r²SCAN single point with density of states (22 atoms, 48 k-points, 432-point k-mesh for the density of states, spin-polarised): 1.8 min on 16 vCPUs (AMD EPYC)."]}}